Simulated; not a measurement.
{"formula": "W2RuB2", "space_group": "Immm", "property": "a calculation that gave no result", "of": {"calculation": "magnetocrystalline anisotropy", "settings": {"functional": "r2SCAN", "self-consistent": false}}, "method": {"name": "magnetocrystalline anisotropy, for the crystal as relaxed in r²SCAN", "program": "dft"}, "caution": "The crystal's structure or ground state is in some doubt; see the notes after the results.", "structure": {"cell": {"a": 3.118, "b": 4.808, "c": 7.432}, "sites": [["W", "4i", 0, 0, 0.304], ["Ru", "2b", 0, 0.5, 0.5], ["B", "4g", 0, 0.3154, 0]], "relaxed_in": "r²SCAN", "starting_structure": "a calculated one from the Alexandria database"}, "ground_state": {"method": "r²SCAN", "program": "dft", "energy_above_hull_meV_per_atom": 18, "magnetic_order": "antiferromagnetic"}, "notes_on_the_results": {"notes": ["The anisotropy is not settled, since the spins' response to spin–orbit coupling could not be solved.", "The remaining notes are on the crystal's structure and ground state.", "The crystal lies 18 meV per atom above another structure of this formula, one built by analogy with a form of Mo₂RuB₂, in space group Pnnm.", "DFT often gives a metal weak moments that the real one lacks, so this one's may not be real."]}, "run_times": {"this_calculation": ["r²SCAN single point with force-theorem magnetic anisotropy, stopped by an error (10 atoms, 400 k-points, spin-polarised): 25 s on 16 vCPUs (AMD EPYC)."]}}